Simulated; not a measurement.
{"material": "Ti₅Si₃ on Ga₂AsSb(110)", "family": "semiconductors under one contact", "design": {"semiconductor": "Ga2AsSb", "face": "(110)", "contact": "Ti5Si3"}, "name": "Ti₅Si₃ on Ga₂AsSb(110)", "semiconductor": "Ga2AsSb", "semiconductor_face": "(110)", "contact": "Ti5Si3", "contact_structure": "Mn₅Si₃ type", "contact_space_group": "P6_3/mcm", "spin": "none, so any magnetic order is left out", "terminating_element": null, "segregated_element": null, "method": "Periodic cells of alternating semiconductor and contact, each with two interfaces and its own orientation of the contact, which takes the strain. The learned potential PET-MAD chose each cell's endings and arrangement. Our DFT code then relaxed all but the semiconductor's middle in r²SCAN (PAW, 480 eV). A barrier joins r²SCAN's Fermi level to the bulk's HSE06 band edges through the electrostatic potential in that middle, with spin–orbit coupling in the valence edge. It and the interface energy are means of the cell's two interfaces. The interface energy is against the bulk semiconductor and the strained contact, whose strain energy is the learned potential's, at the chemical potentials given, which are in the middle of any range that is left free, and against the pure element for any added atoms. That with no reservoir has each cell at the potentials that favour it least, of those that the two crystals allow with the difference between the two mixed elements held as given. A relaxation has settled once its forces are under 0.12 eV/Å and the next step promises under 0.03 eV, or once they are under 0.35 eV/Å and two steps have gained under 0.03 eV.", "check_against_measurements": {"summary": "The calculated electron barriers were compared with 84 published values, for cleanly laid metals and a few silicides on 16 semiconductors, and their difference between two semiconductors under one contact was 0.42 eV off (root mean square), or 0.38 eV without two partly finished cases. Diamond, SiC, GaN and ZnO were then set aside, as their barriers had been 0.6 to 1.2 eV off in separate checks of changing the contact, and on the other eleven it was 0.30 eV off, against 0.58 eV for predicting none, with barriers that were 0.16 eV too low on average, and nearly 0.4 eV on ZnS, ZnTe and CdTe. The difference between two contacts on one III–V crystal was worse than predicting none, and so was that between two nitrides or other such compounds on Si or Ge. On Ge, counting a later comparison, six of the seven contacts that were calculated under 0.35 eV measure 0.49 to 0.60. The ordered alloys, InAs, GaSb, AlSb, AlP, BP, BAs, BeTe, CdSe, the polar faces of CdS, compound contacts on any of these but Si and Ge, hole barriers, interface energies and the effect of changing the face are unchecked.", "properties": {"electron barrier": {"bar": "missed, with an error in a change of 0.42 eV, against a bar of 0.40 and 1.50 for predicting no change, once two partly finished cases are counted", "least_change_taken_as_resolved": "0.45 eV"}}, "failed": {"a barrier's change between two contacts on one III–V crystal": "an error in a change of 0.22 eV, against a bar of 0.40 and 0.17 for predicting no change", "a barrier's change between two nitrides or other such compounds on Si or Ge": "an error in a change of 0.36 eV, against a bar of 0.40 and 0.26 for predicting no change"}}, "notes": ["with one cell, the barrier is that of the arrangement found, and another search could give a different one", "arsenic's chemical potential is against its layers as r²SCAN relaxed them, which lie much further apart than in grey arsenic", "every interface is clean and at 0 K; the search lets the outer 3 to 4 Å of each crystal mix, which for a reactive metal can take up most or all of the contact, as that may be only 11 Å thick", "the search is short and can miss the lowest arrangement, and the barriers have no image lowering or band bending", "the k-mesh is shifted to leave out the zone's centre, so states at a band's very edge aren't sampled; a negative barrier means that the Fermi level lies in the band, and its size is rough", "VASP supplied the band edges' small steps from the k-mesh to the true extrema, and the spin–orbit shift", "the two mixed elements' chemical potentials differ as the energies of formation of GaAs and GaSb do, or as nearly as the contact allows", "Ga₂AsSb is an ordered crystal, which stands for the alloy with equal parts", "a parent compound's calculated gap is 0.2 to 0.4 eV too narrow, so this crystal's is probably narrower than the real alloy's"], "caution": "Some of these results are doubtful; see the notes after them.", "electron_barrier_eV": 0.07, "hole_barrier_eV": 0.34, "hse06_band_gap_eV": 0.41, "interface_energy_J_per_m2": 0.91, "interface_energy_with_no_reservoir_J_per_m2": 1.19, "values_are": "means over the cells", "cells_without_a_result": 0, "barrier_standard_error_eV": 0.14, "barrier_standard_error_is": "from the 0.14 eV by which such a contact's cells usually scatter", "chemical_potentials_against_the_elements_eV": {"Ga": -0.2, "As": -0.63, "Sb": -0.2, "Ti": -0.65, "Si": -1.08}, "cells": [{"contact_face": "(10-10)", "contact_strains_percent": [0.1, -2.9], "area_angstrom2": 74.0, "formula": "As23Ga40Sb18Si32Ti57", "electron_barrier_eV": 0.07, "hole_barrier_eV": 0.34, "interface_energy_J_per_m2": 0.91, "rough_electron_barriers_at_the_semiconductors_upper_and_lower_faces_from_the_field_in_its_middle_eV": [-0.02, 0.16], "k_mesh": [4, 4, 1], "largest_force_eV_per_angstrom": 0.1, "relaxation_settled": true, "thickest_mixed_layer_angstrom": 0.1, "contact_atoms": 89, "contact_atoms_over_3.6_angstrom_from_the_semiconductors": 65, "structure_from_the_learned_potential": {"lattice_angstrom": [[4.176, 5.905, 0.0], [-8.351, 5.905, 0.0], [1.999, -0.043, 45.378]], "species": ["Ti", "Ti", "Ti", "Ti", "Ti", "Ti", "Ti", "Ti", "Si", "Si", "Si", "Si", "Si", "Si", "Si", "Si", "Ti", "Ti", "Ti", "Ti", "Ti", "Ti", "Ti", "Ti", "As", "Ga", "Ga", "As", "Ga", "As", "Ga", "As", "Ga", "Ga", "Sb", "Sb", "Sb", "Ga", "As", "As", "As", "Ga", "Ga", "Ga", "Ga", "Ga", "Ga", "Sb", "Sb", "Sb", "As", "Ga", "As", "Ga", "As", "Ga", "Ga", "Sb", "Ga", "Sb", "Ga", "Sb", "As", "Ga", "As", "Ga", "As", "Ga", "Ga", "Sb", "Ga", "Sb", "Ga", "Sb", "As", "Ga", "As", "Ga", "As", "Ga", "Ga", "Sb", "Ga", "Sb", "Ga", "Sb", "As", "As", "As", "Ga", "Ga", "Ga", "Ga", "Ga", "Ga", "Sb", "Sb", "Sb", "As", "As", "As", "Ga", "Ti", "As", "Ga", "Ga", "Ti", "Ti", "Ti", "Ti", "Ti", "Ti", "Ti", "Ti", "Si", "Si", "Si", "Si", "Si", "Si", "Si", "Si", "Ti", "Ti", "Ti", "Ti", "Ti", "Ti", "Ti", "Ti", "Si", "Si", "Si", "Si", "Ti", "Ti", "Ti", "Ti", "Ti", "Ti", "Ti", "Ti", "Ti", "Ti", "Ti", "Ti", "Si", "Si", "Si", "Si", "Si", "Si", "Si", "Si", "Ti", "Ti", "Ti", "Ti", "Ti", "Ti", "Ti", "Ti", "Si", "Si", "Si", "Si", "Ti", "Ti", "Ti", "Ti"], "cartesian_positions_angstrom": [[-1.127, 6.618, -18.969], [2.003, 6.577, -18.872], [-5.334, 9.525, -18.859], [-2.175, 9.561, -18.842], [-1.661, 3.593, -18.368], [-3.781, 5.098, -18.352], [0.414, 2.144, -18.31], [-5.856, 6.588, -18.299], [-3.509, 7.662, -17.922], [0.212, 8.432, -17.891], [-4.018, 11.4, -17.812], [0.668, 4.725, -17.813], [-1.793, 5.535, -16.837], [-1.47, 1.685, -16.58], [-6.104, 8.537, -16.572], [-5.613, 4.706, -16.527], [-1.663, 8.022, -16.098], [-3.768, 9.491, -15.969], [0.41, 6.588, -15.851], [2.532, 5.134, -15.764], [-3.199, 3.703, -15.718], [-4.236, 6.682, -15.684], [-0.142, 3.655, -15.595], [-7.418, 6.546, -15.557], [-1.951, 5.695, -14.534], [-1.518, 1.941, -14.127], [-6.036, 8.482, -14.075], [-0.175, 8.41, -13.906], [-5.18, 5.008, -13.784], [0.926, 4.849, -13.69], [-2.912, 8.382, -13.699], [-3.784, 10.851, -13.64], [0.137, 5.88, -11.482], [-4.425, 5.675, -11.436], [2.197, 7.477, -11.517], [-2.238, 7.151, -11.472], [-6.227, 7.593, -11.476], [-4.086, 11.822, -11.327], [0.023, 4.515, -9.382], [-4.246, 4.35, -9.368], [-4.108, 10.341, -9.352], [-2.056, 3.146, -9.415], [-2.112, 8.843, -9.426], [-6.246, 9.08, -9.361], [-4.206, 5.77, -7.308], [-4.153, 11.731, -7.287], [0.012, 5.841, -7.28], [2.108, 7.411, -7.345], [-6.251, 7.408, -7.328], [-2.116, 7.344, -7.291], [-4.176, 4.429, -5.22], [-2.088, 8.96, -5.22], [-4.176, 10.334, -5.22], [2.088, 3.055, -5.22], [0.0, 4.429, -5.22], [-2.088, 3.055, -5.22], [-4.176, 5.803, -3.132], [-2.088, 7.381, -3.132], [-4.176, 11.708, -3.132], [-6.264, 7.381, -3.132], [0.0, 5.803, -3.132], [2.088, 7.381, -3.132], [-4.176, 4.429, -1.044], [-2.088, 8.96, -1.044], [-4.176, 10.334, -1.044], [2.088, 3.055, -1.044], [0.0, 4.429, -1.044], [-2.088, 3.055, -1.044], [-4.176, 5.803, 1.044], [-2.088, 7.381, 1.044], [-4.176, 11.708, 1.044], [-6.264, 7.381, 1.044], [0.0, 5.803, 1.044], [2.088, 7.381, 1.044], [-4.176, 4.429, 3.132], [-2.088, 8.96, 3.132], [-4.176, 10.334, 3.132], [2.088, 3.055, 3.132], [0.0, 4.429, 3.132], [-2.088, 3.055, 3.132], [-4.176, 5.803, 5.22], [-2.088, 7.381, 5.22], [-4.176, 11.708, 5.22], [-6.264, 7.381, 5.22], [0.0, 5.803, 5.22], [2.088, 7.381, 5.22], [-4.183, 10.261, 7.236], [-4.163, 4.471, 7.32], [0.005, 4.427, 7.306], [-6.277, 8.978, 7.266], [-2.097, 3.083, 7.3], [-2.034, 8.975, 7.319], [-4.353, 11.704, 9.165], [0.01, 5.822, 9.35], [-4.097, 5.882, 9.39], [-6.441, 7.331, 9.327], [2.045, 7.506, 9.447], [-2.022, 7.453, 9.474], [-4.049, 11.015, 11.49], [0.179, 4.87, 11.656], [-3.418, 4.89, 11.692], [1.085, 2.379, 11.695], [-5.826, 5.775, 11.932], [-4.531, 8.012, 11.957], [-1.946, 2.475, 12.048], [-1.586, 7.769, 12.091], [0.763, 6.53, 13.522], [-3.336, 9.49, 13.528], [-0.184, 0.684, 13.528], [-4.365, 3.557, 13.578], [-1.732, 5.059, 13.739], [0.295, 3.573, 13.892], [-3.814, 6.499, 13.945], [-5.947, 7.978, 14.092], [2.61, 4.641, 14.422], [-6.129, 5.452, 14.436], [-2.008, 2.562, 14.531], [-1.547, 7.527, 14.544], [0.053, 5.444, 15.765], [-3.565, 4.639, 15.781], [-4.053, 8.392, 15.821], [0.523, 1.718, 15.821], [-3.857, 10.958, 16.192], [2.393, 6.516, 16.219], [-1.75, 9.482, 16.236], [0.317, 7.994, 16.249], [-5.426, 6.51, 16.748], [1.904, 3.594, 16.753], [-2.28, 6.527, 16.812], [-1.248, 3.567, 16.809], [-6.56, 4.931, 18.38], [-2.376, 1.959, 18.395], [3.033, 5.176, 18.378], [-1.152, 8.136, 18.401], [0.372, 1.434, 18.379], [-3.802, 4.384, 18.366], [-3.9, 8.674, 18.382], [0.275, 5.712, 18.358], [1.904, 3.595, 20.02], [-2.273, 6.547, 20.027], [-5.432, 6.511, 20.022], [-1.259, 3.555, 20.021], [2.413, 6.523, 20.552], [-1.765, 9.488, 20.55], [-3.851, 10.958, 20.552], [0.324, 8.004, 20.555], [0.555, 1.69, 20.942], [-3.623, 4.641, 20.939], [-4.08, 8.415, 20.944], [0.092, 5.459, 20.932], [2.644, 4.638, 22.354], [-1.537, 7.598, 22.343], [-6.17, 5.463, 22.356], [-1.991, 2.511, 22.344], [-5.936, 8.004, 22.734], [-1.768, 5.053, 22.733], [0.325, 3.574, 22.736], [-3.853, 6.531, 22.738], [-0.185, 0.642, 23.266], [-4.358, 3.593, 23.271], [-3.346, 9.464, 23.272], [0.833, 6.511, 23.249], [-4.468, 7.88, 24.904], [-0.284, 4.932, 24.878], [0.96, 2.215, 24.886], [-3.251, 5.195, 24.896], [2.476, 4.39, 24.944], [-1.721, 7.351, 24.907], [-5.992, 5.711, 24.949], [-1.8, 2.782, 24.913]]}, "structure_relaxed_in_r2scan": {"lattice_angstrom": [[4.176, 5.905, 0.0], [-8.351, 5.905, 0.0], [1.989, -0.041, 45.366]], "species": ["Ti", "Ti", "Ti", "Ti", "Ti", "Ti", "Ti", "Ti", "Si", "Si", "Si", "Si", "Si", "Si", "Si", "Si", "Ti", "Ti", "Ti", "Ti", "Ti", "Ti", "Ti", "Ti", "As", "Ga", "Ga", "As", "Ga", "As", "Ga", "As", "Ga", "Ga", "Sb", "Sb", "Sb", "Ga", "As", "As", "As", "Ga", "Ga", "Ga", "Ga", "Ga", "Ga", "Sb", "Sb", "Sb", "As", "Ga", "As", "Ga", "As", "Ga", "Ga", "Sb", "Ga", "Sb", "Ga", "Sb", "As", "Ga", "As", "Ga", "As", "Ga", "Ga", "Sb", "Ga", "Sb", "Ga", "Sb", "As", "Ga", "As", "Ga", "As", "Ga", "Ga", "Sb", "Ga", "Sb", "Ga", "Sb", "As", "As", "As", "Ga", "Ga", "Ga", "Ga", "Ga", "Ga", "Sb", "Sb", "Sb", "As", "As", "As", "Ga", "Ti", "As", "Ga", "Ga", "Ti", "Ti", "Ti", "Ti", "Ti", "Ti", "Ti", "Ti", "Si", "Si", "Si", "Si", "Si", "Si", "Si", "Si", "Ti", "Ti", "Ti", "Ti", "Ti", "Ti", "Ti", "Ti", "Si", "Si", "Si", "Si", "Ti", "Ti", "Ti", "Ti", "Ti", "Ti", "Ti", "Ti", "Ti", "Ti", "Ti", "Ti", "Si", "Si", "Si", "Si", "Si", "Si", "Si", "Si", "Ti", "Ti", "Ti", "Ti", "Ti", "Ti", "Ti", "Ti", "Si", "Si", "Si", "Si", "Ti", "Ti", "Ti", "Ti"], "cartesian_positions_angstrom": [[-1.11, 6.596, -18.934], [2.015, 6.542, -18.882], [-5.308, 9.515, -18.871], [-2.157, 9.532, -18.876], [-1.645, 3.6, -18.325], [-3.779, 5.081, -18.33], [0.417, 2.12, -18.288], [-5.834, 6.601, -18.27], [-3.466, 7.646, -17.918], [0.238, 8.401, -17.902], [-3.984, 11.37, -17.833], [0.693, 4.686, -17.824], [-1.824, 5.548, -16.768], [-1.468, 1.677, -16.561], [-6.133, 8.564, -16.556], [-5.645, 4.682, -16.534], [-1.623, 8.027, -16.087], [-3.785, 9.452, -15.955], [0.427, 6.562, -15.865], [2.542, 5.128, -15.792], [-3.216, 3.667, -15.75], [-4.242, 6.654, -15.707], [-0.152, 3.67, -15.606], [-7.403, 6.533, -15.599], [-2.024, 5.592, -14.443], [-1.581, 2.073, -14.052], [-6.216, 8.432, -14.044], [-0.19, 8.369, -13.895], [-5.126, 4.961, -13.79], [0.987, 4.922, -13.703], [-2.991, 8.318, -13.709], [-3.82, 10.868, -13.688], [0.131, 5.893, -11.466], [-4.413, 5.662, -11.435], [2.205, 7.461, -11.474], [-2.246, 7.164, -11.46], [-6.206, 7.597, -11.484], [-4.064, 11.816, -11.339], [0.026, 4.524, -9.367], [-4.247, 4.358, -9.35], [-4.102, 10.344, -9.35], [-2.054, 3.167, -9.413], [-2.108, 8.847, -9.412], [-6.245, 9.089, -9.368], [-4.202, 5.773, -7.305], [-4.147, 11.736, -7.29], [0.018, 5.849, -7.274], [2.113, 7.422, -7.349], [-6.242, 7.418, -7.336], [-2.112, 7.347, -7.285], [-4.176, 4.429, -5.22], [-2.088, 8.96, -5.22], [-4.176, 10.334, -5.22], [2.088, 3.055, -5.22], [0.0, 4.429, -5.22], [-2.088, 3.055, -5.22], [-4.176, 5.803, -3.132], [-2.088, 7.381, -3.132], [-4.176, 11.708, -3.132], [-6.264, 7.381, -3.132], [0.0, 5.803, -3.132], [2.088, 7.381, -3.132], [-4.176, 4.429, -1.044], [-2.088, 8.96, -1.044], [-4.176, 10.334, -1.044], [2.088, 3.055, -1.044], [0.0, 4.429, -1.044], [-2.088, 3.055, -1.044], [-4.176, 5.803, 1.044], [-2.088, 7.381, 1.044], [-4.176, 11.708, 1.044], [-6.264, 7.381, 1.044], [0.0, 5.803, 1.044], [2.088, 7.381, 1.044], [-4.176, 4.429, 3.132], [-2.088, 8.96, 3.132], [-4.176, 10.334, 3.132], [2.088, 3.055, 3.132], [0.0, 4.429, 3.132], [-2.088, 3.055, 3.132], [-4.176, 5.803, 5.22], [-2.088, 7.381, 5.22], [-4.176, 11.708, 5.22], [-6.264, 7.381, 5.22], [0.0, 5.803, 5.22], [2.088, 7.381, 5.22], [-4.189, 10.259, 7.22], [-4.162, 4.464, 7.305], [0.011, 4.424, 7.296], [-6.274, 8.975, 7.26], [-2.094, 3.075, 7.302], [-2.04, 8.978, 7.314], [-4.354, 11.702, 9.162], [0.013, 5.814, 9.349], [-4.11, 5.889, 9.37], [-6.435, 7.324, 9.314], [2.042, 7.519, 9.454], [-2.026, 7.438, 9.436], [-4.062, 11.006, 11.51], [0.097, 4.936, 11.71], [-3.431, 4.964, 11.73], [1.026, 2.305, 11.7], [-5.861, 5.804, 11.928], [-4.509, 7.984, 11.94], [-2.008, 2.364, 12.052], [-1.553, 7.879, 12.022], [0.766, 6.548, 13.583], [-3.354, 9.472, 13.54], [-0.195, 0.669, 13.559], [-4.355, 3.566, 13.591], [-1.74, 5.064, 13.75], [0.287, 3.569, 13.88], [-3.814, 6.497, 13.989], [-5.944, 7.984, 14.058], [2.58, 4.633, 14.441], [-6.146, 5.459, 14.43], [-2.004, 2.589, 14.552], [-1.56, 7.537, 14.536], [0.079, 5.43, 15.791], [-3.552, 4.614, 15.803], [-4.064, 8.396, 15.835], [0.534, 1.723, 15.82], [-3.858, 10.959, 16.205], [2.403, 6.53, 16.222], [-1.751, 9.483, 16.232], [0.318, 7.987, 16.242], [-5.421, 6.505, 16.75], [1.902, 3.583, 16.785], [-2.295, 6.52, 16.825], [-1.237, 3.579, 16.839], [-6.549, 4.939, 18.383], [-2.373, 1.971, 18.398], [3.023, 5.174, 18.386], [-1.155, 8.128, 18.397], [0.364, 1.414, 18.374], [-3.811, 4.36, 18.377], [-3.883, 8.697, 18.384], [0.286, 5.737, 18.371], [1.91, 3.601, 20.035], [-2.266, 6.553, 20.04], [-5.432, 6.509, 20.027], [-1.256, 3.55, 20.033], [2.414, 6.525, 20.545], [-1.763, 9.49, 20.544], [-3.848, 10.959, 20.543], [0.323, 8.004, 20.545], [0.559, 1.69, 20.935], [-3.617, 4.643, 20.938], [-4.079, 8.415, 20.941], [0.092, 5.462, 20.933], [2.648, 4.642, 22.36], [-1.535, 7.602, 22.351], [-6.171, 5.466, 22.356], [-1.997, 2.513, 22.348], [-5.937, 8.006, 22.747], [-1.76, 5.055, 22.747], [0.326, 3.575, 22.741], [-3.852, 6.53, 22.752], [-0.179, 0.653, 23.254], [-4.355, 3.601, 23.261], [-3.347, 9.458, 23.26], [0.831, 6.505, 23.246], [-4.464, 7.884, 24.908], [-0.273, 4.93, 24.891], [0.949, 2.213, 24.896], [-3.259, 5.189, 24.899], [2.459, 4.367, 24.936], [-1.729, 7.325, 24.904], [-5.98, 5.731, 24.933], [-1.786, 2.796, 24.902]]}}], "notes_on_the_results": {"notes": ["at electron barriers under 0.19 eV the Fermi level is inside r²SCAN's own conduction band, whose electrons may hold the barrier up", "the search could add or remove atoms at the chemical potentials given, as if from a reservoir, and the interface energy includes what that gained; had the two crystals been their only source, with pure elements left over or the alloy's proportions shifted, the same cells would give 1.19 J/m², or less if those elements reacted in turn"]}, "run_times": ["structure search with the learned potential PET-MAD (170 atoms): 813 s on 16 vCPUs (AMD EPYC).", "r²SCAN relaxation in our DFT code (170 atoms): 333 s on 16 vCPUs (AMD EPYC).", "r²SCAN single point in our DFT code (170 atoms): 809 s on 60 vCPUs (Intel Xeon)."]}